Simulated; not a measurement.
{"formula": "Sr2HfO4", "space_group": "I4/mmm", "property": "Seebeck coefficient against doping and temperature", "of": {"carriers": "holes"}, "method": {"name": "Boltzmann equation at a constant relaxation time, on HSE06's bands with spin–orbit coupling, as our own script fitted them to its levels and r²SCAN's", "program": "The DFT code and BoltzTraP2 26.3.1", "known_error": "In our only tests with gaps over 1 eV in r²SCAN, on three oxides and TiCoSb, whose gaps reach 2.2 eV, it fell short of all 14 measured coefficients, typically by a third."}, "notes": ["BoltzTraP2 interpolated the bands from 198 k-points that symmetry leaves distinct, and misses further points near the edges by about 1 meV.", "Each mass is that of one parabolic band with as many holes and the same conductivity or Seebeck coefficient.", "The values without an axis are for grains of all orientations side by side.", "While one sign of carrier conducts, the coefficient depends on how the relaxation time changes with energy, and not on its length. The second set of values has scattering in proportion to the density of states, which in doped crystals missed measurements by more, nearly always falling short, and sometimes had the wrong sign.", "Doping only moves the Fermi level in the static crystal's bands, which is crude at 10²¹ per cm³. Phonon drag and polarons are left out, and whether the crystal can be so doped or so heated isn't calculated.", "The remaining notes are on the crystal's structure and ground state.", "The gap in r²SCAN is typically 20 to 30% too narrow, by our tests."], "caution": "Some of these results are doubtful; see the notes after them.", "structure": {"cell": {"a": 4.09, "c": 12.745}, "sites": [["Sr", "4e", 0, 0, 0.3526], ["Hf", "2a", 0, 0, 0], ["O", "4c", 0, 0.5, 0], ["O", "4e", 0, 0, 0.1643]], "relaxed_in": "r²SCAN", "starting_structure": "a calculated one from the Materials Project"}, "values": {"net_doping_per_cm3": [1e+18, 1e+19, 1e+20, 1e+21], "seebeck_coefficient_microvolt_per_K": {"300 K": [639, 441, 249, 100], "600 K": [747, 549, 352, 173], "900 K": [812, 614, 416, 227]}, "seebeck_coefficient_with_scattering_by_density_of_states_microvolt_per_K": {"300 K": [578, 381, 191, 37], "600 K": [670, 472, 276, 93], "900 K": [733, 534, 337, 147]}, "seebeck_coefficient_by_axis_microvolt_per_K": {"a": {"300 K": [637, 439, 246, 91], "600 K": [742, 544, 348, 170], "900 K": [813, 615, 418, 231]}, "c": {"300 K": [641, 443, 252, 107], "600 K": [751, 552, 356, 175], "900 K": [811, 612, 415, 224]}}, "conductivity_over_relaxation_time_1e18_per_ohm_m_s": {"300 K": [0.018, 0.17, 1.7, 15], "600 K": [0.013, 0.13, 1.3, 11], "900 K": [0.0094, 0.094, 0.93, 8.5]}, "conductivity_over_relaxation_time_by_axis_1e18_per_ohm_m_s": {"a": {"300 K": [0.012, 0.12, 1.2, 10], "600 K": [0.0092, 0.091, 0.9, 7.7], "900 K": [0.0064, 0.064, 0.63, 5.7]}, "c": {"300 K": [0.028, 0.28, 2.7, 25], "600 K": [0.022, 0.22, 2.1, 19], "900 K": [0.016, 0.15, 1.5, 14]}}, "fermi_level_below_the_valence_band_top_eV": {"300 K": [-0.13, -0.07, 0.0, 0.1], "600 K": [-0.32, -0.2, -0.08, 0.06], "900 K": [-0.55, -0.37, -0.2, -0.01]}, "conductivity_mass_in_electron_masses": {"300 K": [1.6, 1.6, 1.6, 1.9], "600 K": [2.1, 2.1, 2.1, 2.5], "900 K": [3.0, 3.0, 3.0, 3.3]}, "seebeck_mass_in_electron_masses": {"300 K": [3.1, 3.1, 3.1, 3.6], "600 K": [3.6, 3.6, 3.6, 3.8], "900 K": [3.9, 3.9, 3.9, 4.0]}, "highest_power_factor_over_relaxation_time_1e10_W_per_m_K2_s": {"300 K": 15, "600 K": 34, "900 K": 44}, "doping_at_that_power_factor_per_cm3": {"300 K": 9e+20, "600 K": 1e+21, "900 K": 1e+21}, "seebeck_coefficient_at_that_power_factor_microvolt_per_K": {"300 K": 105, "600 K": 173, "900 K": 227}, "gap_of_these_bands_eV": 5.26}, "ground_state": {"method": "r²SCAN", "program": "dft", "energy_above_hull_meV_per_atom": 25, "magnetic_order": "none"}, "notes_on_the_results": {"notes": ["The bands are r²SCAN's, corrected by a fit to HSE06's own levels at 44 k-points. Near the edges the fit misses a point that is left out of it by about 4 meV, on average.", "The bands have a gap of 5.26 eV, against a gap of 4.27 eV in r²SCAN with spin–orbit coupling.", "Within 0.3 eV of their top, the valence bands have maxima at the zone-boundary point k = (0.5, 0.5, 0) (2 valleys), at Γ (one valley, 0.12 eV lower), at Γ (one valley, 0.19 eV lower), at a point near k = (0.33, 0, 1) (4 valleys, 0.23 eV lower) and further off at other points. Here k is in the reciprocal axes of the conventional cell. Valleys with a barrier of under 15 meV between them count as one.", "The highest power factor is sought among the dopings of 10¹⁷ to 10²¹ per cm³ that give the coefficient the carriers' own sign, and leave the Fermi level within 0.5 eV of the gap. At 600 and 900 K it is still rising at one of those limits.", "The remaining notes are on the crystal's structure and ground state.", "Another structure of this formula, one from the Materials Project in space group P4_2/ncm, lies 13 meV per atom below the crystal."]}, "run_times": {"this_property": ["r²SCAN+SOC single point with band energies, 3 runs (7 atoms, 100 k-points): from 10 s (bands at 48 k-points) to 17 s (bands at 116 k-points) on 16 vCPUs (AMD EPYC), summing to 37 s.", "r²SCAN+SOC single point with band energies, 3 runs (7 atoms, 100 k-points): from 8 s (bands at 4 k-points) to 12 s (bands at 12 k-points) on 4 vCPUs (AMD EPYC), summing to 30 s.", "Gaussian-process model of a hybrid's correction to the bands, 3 runs: 1 to 2 s each on 4 vCPUs (AMD EPYC), summing to 4 s.", "HSE06+SOC single point with band energies, 2 runs (7 atoms, 75 k-points, light settings): 41 s (bands at 18 k-points) and 44 s (bands at 14 k-points) on 16 vCPUs (AMD EPYC).", "BoltzTraP2, band interpolation and Boltzmann transport (7 atoms, 12 bands, 198 irreducible k-points): 7 s on 4 vCPUs (AMD EPYC).", "BoltzTraP2, band interpolation and search for valleys (7 atoms, 12 bands, 198 irreducible k-points): 4 s on 4 vCPUs (AMD EPYC).", "Together these used 36 vCPU-minutes."]}}